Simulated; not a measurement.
{"formula": "Yb2O2(CN2)", "space_group": "P-3m1", "property": "refractive index and optical absorption", "method": {"name": "r²SCAN by independent particles, moved to HSE06's gap, without excitons, local fields, phonons or spin–orbit coupling", "program": "dft", "known_error": "We have no test on compounds of ytterbium, and in our tests on 54 other crystals with direct gaps over 1.2 eV, it missed the refractive index measured below the gap by 3% on average."}, "notes": ["Spin–orbit coupling, which is left out, splits a partly filled f shell, and may change the gap and this spectrum markedly.", "The onsets share the error of HSE06's gap. We have no test on such magnets, and in our tests on 44 magnetic insulators of 3d metals HSE06 missed the measured gap by 0.7 eV on average.", "The remaining notes are on the crystal's structure and ground state.", "r²SCAN binds trivalent Yb too weakly, by about 0.6 eV for each Yb atom beyond its usual error, and divalent YbCl₂ by 0.4, in our tests against measurement. It also puts Yb's filled 4f levels too high, which narrows the gap of a compound of divalent Yb or closes it.", "The ground state's two gaps alone don't show whether spin–orbit coupling has inverted the bands.", "Beside the open 4f shell of trivalent Ce, Eu or Yb, the gap in r²SCAN usually opens at the 4f levels, and was 4 to 8 times too narrow in our tests on five oxides.", "r²SCAN can choose the wrong magnetic order, or give one to a crystal that really has none."], "caution": "Some of these results are doubtful; see the notes after them.", "values": {"refractive_index_at_long_wavelengths": 1.89, "electronic_permittivity": 3.56, "refractive_index_at_589_nm": 1.92, "refractive_index_at_589_nm_by_polarisation": {"across c": 1.81, "along c": 2.11}, "birefringence_at_long_wavelengths": 0.279, "birefringence_at_589_nm": 0.298, "abbe_number": 40, "onset_of_direct_absorption_at_1_per_μm_eV": 4.1, "onset_above_band_gap_eV": 0.09, "onset_of_direct_absorption_at_10_per_μm_eV": 4.45, "direct_absorption_at_589_nm_per_μm": 0, "efficiency_of_an_ideal_solar_cell_0.5_μm_thick_by_direct_absorption_percent": 0.0}, "structure": {"cell": {"a": 3.638, "c": 8.073}, "sites": [["Yb", "2d", "1/3", "2/3", 0.3226], ["C", "1a", 0, 0, 0], ["O", "2d", "1/3", "2/3", 0.6025], ["N", "2c", 0, 0, 0.1519]], "relaxed_in": "r²SCAN", "starting_structure": "a calculated one from the Materials Project"}, "ground_state": {"method": "r²SCAN", "program": "dft", "energy_above_hull_meV_per_atom": 0, "magnetic_order": "ferromagnetic", "kind_of_order_is_decided_in_this_method": false}, "notes_on_the_results": {"notes": ["The shift to HSE06's gap, of 3.67 eV, is probably set by d or f levels. It would then be false for the other transitions, and this spectrum far from the real one.", "Every transition is moved up by 3.67 eV, which makes the least direct gap 4.08 eV, as in HSE06. The band gap in HSE06 is 4.01 eV, and without phonons nothing is absorbed between the two.", "The transition across r²SCAN's least direct gap, at A, is forbidden or nearly so: its Kane energy 2|p|²/m is under 0.01 eV. No transition at that point up to 3.0 eV higher has a mean Kane energy of 1 eV.", "Some polarisation reaches 1 per μm at 4.09 eV, and at 4.21 eV all of them do, a spread of 0.12 eV. By axis, it is first reached at 4.09 eV across c and 4.21 eV along c.", "Up to 11 eV, the mean ε₂, smoothed, has 5 peaks, of which the lowest in energy and the most prominent are 1.7 at 4.6 eV, 0.38 at 6.7 eV, 0.59 at 7.4 eV and 7.8 at 10.5 eV.", "The shift exceeds the gap that it corrects, so the strength of the absorption near the edge is uncertain. Where that absorption is strong, the index is uncertain too, even at long wavelengths. In a magnet one shift for all transitions is crude, and those within an ion's own shell, which colour many such crystals, are missing. Local fields, which are strong in a molecule or a molecular ion, would lower the index most along its bonds, and can halve the birefringence, though they hardly changed a carbonate's. r²SCAN misplaces the f levels of Yb, so the transitions from or to them are unreliable.", "The remaining notes are on the crystal's structure and ground state.", "The magnetic order is undecided, since the lowest states are too close to rank with confidence.", "The gap depends on the order: in r²SCAN and on the same k-points, another state, with opposed spins and no net moment, has a gap that is 0.11 eV wider."]}, "run_times": {"this_property": ["HSE06 single point with band energies (7 atoms, 72 k-points, bands at 1 k-point, spin-polarised): 44 s on 16 vCPUs (AMD EPYC).", "r²SCAN single point with independent-particle optics, 2 runs (7 atoms, 576 k-points, spin-polarised): 38 s (1 k-point for the optics, 19 empty bands) and 4.9 min (31 empty bands) on 4 vCPUs (AMD EPYC).", "Together these used 34 vCPU-minutes."]}}